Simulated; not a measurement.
{"formula": "CoRhIr", "space_group": "P3m1", "property": "plasma frequency and Fermi velocity", "method": {"name": "r²SCAN", "program": "The DFT code and BoltzTraP2 26.3.1", "known_error": "In our tests on 28 metals, its plasma frequencies missed the measured ones by 13% in the median and were mostly too high, most of all in the magnets Fe and FeSn, at 1.7 and 2.6 times the measured."}, "notes": ["BoltzTraP2 interpolated the bands from 276 irreducible k-points. The sums over the Fermi surface are at 300 K, without spin–orbit coupling. The plasma frequency is Drude's, unscreened. All electrons are taken to have one mean free path λ, which isn't calculated. Correlations that make electrons heavier are left out.", "These are the figures of the magnetic order that is given, and can change much with that order.", "The remaining notes are on the crystal's structure and ground state.", "r²SCAN puts the magnetic metals Cr, Fe and Co too low in energy beside many of their compounds, so one that has been made can seem unstable, most of all where that element is among its competing phases.", "r²SCAN can give a metal moments that are too large, or that the real one lacks, and can choose the wrong order."], "structure": {"cell": {"a": 2.666, "c": 6.405}, "sites": [["Co", "1a", 0, 0, 0], ["Rh", "1b", "1/3", "2/3", 0.3226], ["Ir", "1c", "2/3", "1/3", 0.6775]], "relaxed_in": "r²SCAN", "starting_structure": "a calculated one from the Alexandria database"}, "values": {"plasma_frequency_eV": 6.33, "rms_fermi_velocity_1e5_m_per_s": 3.98, "resistivity_times_mean_free_path_1e-16_ohm_m2": 5.89, "lowest_plasma_frequency_eV": 3.69, "highest_plasma_frequency_eV": 7.3, "resistivity_times_mean_free_path_along_best_axis_1e-16_ohm_m2": 4.7, "resistivity_times_mean_free_path_along_worst_axis_1e-16_ohm_m2": 11.9}, "ground_state": {"method": "r²SCAN", "program": "dft", "energy_above_hull_meV_per_atom": 58, "magnetic_order": "antiferromagnetic"}, "notes_on_the_results": {"notes": ["The plasma frequency is 7.30 eV in the ab plane and 3.69 along c, with a root mean square of 6.33. On their own k-mesh, these sums have 1.27 states per eV and atom at the Fermi level.", "The resistivity times λ is 4.70 × 10⁻¹⁶ Ω m² in the ab plane and 11.9 along c, with a harmonic mean of 5.89."]}, "run_times": {"this_property": ["r²SCAN single point with band energies, 3 runs (6 atoms, 1,444 k-points, spin-polarised): from 26 s (bands at 101 k-points) to 37 s (bands at 276 k-points) on 16 vCPUs (Intel Xeon), summing to 92 s.", "BoltzTraP2, band interpolation and Boltzmann transport, 2 runs (6 atoms, 26 bands): 28 s (276 irreducible k-points) and 30 s (101 irreducible k-points) on 4 vCPUs (Intel Xeon).", "Together these used 28 vCPU-minutes."]}}